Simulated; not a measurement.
{"formula": "Ba2GaSe4", "space_group": "P2_1/c", "property": "the gap in a hybrid made for molecules, with unscreened exchange at long range", "method": {"name": "a long-range corrected hybrid, starting from the crystal as relaxed in r²SCAN+rVV10", "program": "dft", "settings": {"hybrid": "CAM-B3LYP"}, "run_in": "CAM-B3LYP", "as_run": ["The DFT code calculated the crystal as relaxed in r²SCAN+rVV10, with no atom moved, in CAM-B3LYP, which has 19% exact exchange at short range and 65% at long range, with parameters fitted to molecules."], "in_general": "CAM-B3LYP (Yanai et al., 2004) and LC-ωPBE (Vydrov and Scuseria, 2006) lack a crystal's screening. Spin–orbit coupling and zero-point motion are left out. Allowing for those, in our tests CAM-B3LYP's gaps were 1 to 3 eV too wide in semiconductors and main-group oxides, and LC-ωPBE's 4 to 5, reaching 5 and 7 with partly filled d shells. CAM-B3LYP was within about 1 eV in alkali halides and alkaline-earth fluorides. The DFT code gives the levels and the moments. Our own scripts find the band edges, taking levels between the k-mesh's points from a like hybrid of shorter range."}, "notes": ["The DFT code calculated the crystal as relaxed in r²SCAN+rVV10, with no atom moved, in CAM-B3LYP, which has 19% exact exchange at short range and 65% at long range, with parameters fitted to molecules."], "values": {"band_gap_by_CAM-B3LYP_in_eV": 4.68}, "structure": {"cell": {"a": 13.229, "b": 6.438, "c": 20.62, "beta": 104.36}, "sites": [["Ba", "4e", 0.0264, 0.2316, 0.1873], ["Ba", "4e", 0.1188, 0.2373, 0.4621], ["Ba", "4e", 0.3534, 0.7437, 0.451], ["Ba", "4e", 0.3929, 0.2353, 0.2839], ["Ga", "4e", 0.1964, 0.6826, 0.6], ["Ga", "4e", 0.3858, 0.1767, 0.5982], ["Se", "4e", 0.0809, 0.7264, 0.1653], ["Se", "4e", 0.1092, 0.7355, 0.4823], ["Se", "4e", 0.1868, 0.049, 0.3255], ["Se", "4e", 0.1879, 0.0795, 0.8248], ["Se", "4e", 0.2289, 0.1893, 0.1261], ["Se", "4e", 0.3727, 0.6953, 0.1161], ["Se", "4e", 0.3844, 0.2461, 0.4852], ["Se", "4e", 0.4571, 0.7354, 0.3214]], "relaxed_in": "r²SCAN+rVV10", "starting_structure": "a calculated one from the Materials Project"}, "notes_on_the_results": {"notes": ["Band gap (CAM-B3LYP): 4.68 eV, direct, at the zone-boundary point k = (0, 0.5, 0). r²SCAN+rVV10's own gap is 1.29 eV, and direct. Here k is in the reciprocal axes of the conventional cell."]}, "run_times": {"this_calculation": ["CAM-B3LYP single point (56 atoms, 4 k-points): 17 min on 32 vCPUs (AMD EPYC).", "The DFT code, double-range-separated hybrid single point with band energies (56 atoms, 4 k-points, bands at 1 k-point): 17 min on 32 vCPUs (AMD EPYC).", "Together these used 18 vCPU-hours."]}}